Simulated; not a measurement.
{"formula": "YGaTe2", "space_group": "R-3m", "property": "optical response and colour of a metal", "method": {"name": "r²SCAN+rVV10", "program": "dft", "known_error": "In our tests on 21 metals, its reflectance near 633 nm missed the measured one by 4 percentage points in the median, but by 19 to 28 in copper, TiN and AuAl₂, and in an earlier test by 38 in VN."}, "notes": ["The spectrum is that of independent particles, without local fields or spin–orbit coupling. The free electrons' damping isn't calculated, but taken as 0.1 eV. The transitions between bands are smeared by 0.1 eV, and their lifetimes, which would smooth peaks and dips, are left out.", "A reflectance is a flat surface's at normal incidence, and the colour is that of its mirror reflection in daylight. They and ε are means over polarisations. The film is free-standing and has that mean ε, and the sunlight is AM1.5G. The sphere is far smaller than the wavelength, and a value for a range is a mean over photon energy."], "caution": "Some of these results are doubtful; see the notes after them.", "structure": {"cell": {"a": 4.343, "c": 22.522}, "sites": [["Y", "3a", 0, 0, 0], ["Ga", "3b", 0, 0, 0.5], ["Te", "6c", 0, 0, 0.2534]], "relaxed_in": "r²SCAN+rVV10", "starting_structure": "a calculated one from the Alexandria database"}, "values": {"unscreened_plasma_energy_of_free_electrons_eV": null, "polarisation_of_plasmon_and_onset": "none, as they are those of the mean ε", "lowest_plasmon_eV": null, "interband_onset_eV": 1.78, "reflectance_percent": {"450 nm": 49, "550 nm": 41, "633 nm": 39, "650 nm": 38}, "permittivity_at_633_nm": {"ε1": 18, "ε2": 2.7}, "interband_ε2": {"0.5 eV": 0.0, "0.75 eV": 0.0, "1 eV": 0.04, "1.25 eV": 0.14, "1.5 eV": 0.23, "2 eV": 3.1, "3 eV": 22, "5 eV": 12}, "colour_CIELAB": {"L*": 70, "a*": 1, "b*": -8, "C*": 8}, "sunlight_absorbed_by_an_opaque_piece_percent": 62, "daylight_through_a_10_nm_film_percent": 38, "width_of_hyperbolic_range_eV": 0.0, "absorption_of_a_small_sphere_in_water_um2_per_um3": {"400 to 700 nm": 3.8, "700 to 1350 nm": 0.11}, "mean_interband_ε2_from_800_to_2500_nm": 0.08}, "ground_state": {"method": "r²SCAN+rVV10", "program": "dft", "energy_above_hull_meV_per_atom": 92, "magnetic_order": "none"}, "notes_on_the_results": {"notes": ["In this method it is a semimetal, whose few free carriers depend on how the Fermi level is smeared. Their plasma energy comes out about 0.2 eV (0.3 across c and 0.2 along c), which is too rough to count as a value, and the plasmon gets none either.", "Up to 8 eV, the mean ε₂ of the transitions between bands has a local peak of 22 at 3.0 eV. It first reaches 1 at 1.78 eV.", "The absorption of a small sphere of it in water has no strong, clear peak between 0.5 and 5 eV, but rises to 45 μm² per μm³ by 5 eV. The sphere's plasmon needs ε₁ near −3.5 and a small ε₂.", "From 3.99 eV to 4.36 eV, ε₁ is negative for one polarisation and positive for another. But to count as hyperbolic it has to be larger in size than ε₂ in both, and no such range is 0.05 eV wide. Within that stretch it comes nearest at 4.20 eV, where ε is 1.6 + 14i across c and −5.4 + 18i along c.", "The remaining notes are on the crystal's structure and ground state.", "The ground state's bands, in r²SCAN+rVV10, touch or overlap only slightly, and that functional can close a real gap."]}, "run_times": {"this_property": ["r²SCAN+rVV10 single point with independent-particle optics (4 atoms, 500 k-points, 67 bands, k·p interpolation between the k-points): 45 s on 4 vCPUs (Intel Xeon)."]}}